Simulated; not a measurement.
{"formula": "AgIn4SnS8", "space_group": "R3m", "property": "orbital make-up of the electronic states", "method": {"name": "r²SCAN, with Löwdin's projections of the states", "program": "our DFT code", "known_error": "In our tests on 61 crystals, our DFT code and VASP agreed within 0.05 eV on a centre and 1 point on a share nine times in ten, but another choice of orbitals often changes a share by 10 to 60% of itself, and typically moves a centre by 0.1 eV, or by 0.3 for an early metal's d and 0.7 for a metal's p."}, "notes": ["Our DFT code projects the states on free atoms' orbitals, made orthogonal by Löwdin's method, and our own script averages over energy, so counts and shares are approximate.", "A shell's centre is the mean energy of the middle 80% of its filled states, over all its element's atoms, and its marks are the means around their 10% and 90% points. Its count includes its share of the bonds, so a formally empty shell has one too.", "Energies are from the Fermi level, and states are counted down to −12 eV, or −17 for In 5s, In 5p, Sn 5s, Sn 5p and S 3p. A shell may have gaps between its marks, so its centre is a mean and needn't be a level. Weight in a distant band can pull a mark far out, and the centre too.", "Densities of states are of both spins, and are converged to about 5%, except beside narrow peaks and in dips. Those at the Fermi level are averaged over about 0.1 eV, so beside a steep edge they take in its tail.", "The rest of the states lies in shells that aren't named, such as most elements' outer s, or in no orbital, as between the atoms. Most metals' empty p shells aren't projected on, so their neighbours' counts and shares take in part of that weight.", "These states are calculated without spin–orbit coupling, which would split In 5p and Sn 5p."], "values": {"filled_shells": {"Ag 4d": {"electrons_per_atom": 9.8, "centre_eV": -4.17, "lower_mark_eV": -5.4, "upper_mark_eV": -2.2}, "In 5s": {"electrons_per_atom": 0.9, "centre_eV": -7.47, "lower_mark_eV": -14.0, "upper_mark_eV": -4.4}, "In 5p": {"electrons_per_atom": 1.5, "centre_eV": null, "lower_mark_eV": null, "upper_mark_eV": -3.2}, "Sn 5s": {"electrons_per_atom": 1.5, "centre_eV": -7.31, "lower_mark_eV": -12.7, "upper_mark_eV": -0.4}, "Sn 5p": {"electrons_per_atom": 1.8, "centre_eV": null, "lower_mark_eV": null, "upper_mark_eV": -3.2}, "S 3p": {"electrons_per_atom": 4.7, "centre_eV": -4.01, "lower_mark_eV": -6.8, "upper_mark_eV": -2.1}}, "states_at_the_fermi_level_per_eV_per_atom": 0.19, "mean_states_per_eV_per_atom_in_ranges_from_the_fermi_level": {"−1.5 to 0 eV": 0.048, "−0.3 to 0 eV": 0.14, "0 to 0.3 eV": 0.25, "0 to 1.5 eV": 0.27}, "shares_at_the_fermi_level_percent": {"S 3p": 48, "Sn 5s": 27, "In 5s": 8, "In 5p": 5, "Sn 5p": 2, "Ag 4d": 1, "the rest": 8}, "states_at_the_fermi_level_per_eV_per_atom_of_its_element": {"Ag 4d": 0.032, "In 5s": 0.054, "In 5p": 0.033, "Sn 5s": 0.72, "Sn 5p": 0.061, "S 3p": 0.16}}, "structure": {"cell": {"a": 7.773, "c": 18.761}, "sites": [["Ag", "3a", 0, 0, 0], ["In", "3a", 0, 0, 0.2458], ["In", "9b", 0.1731, 0.8269, 0.456], ["Sn", "3a", 0, 0, 0.6297], ["S", "3a", 0, 0, 0.3824], ["S", "3a", 0, 0, 0.8658], ["S", "9b", 0.1573, 0.8427, 0.7106], ["S", "9b", 0.1774, 0.8226, 0.2035]], "relaxed_in": "r²SCAN", "starting_structure": "a calculated one from the Alexandria database"}, "ground_state": {"method": "r²SCAN", "program": "our DFT code", "energy_above_hull_meV_per_atom": 36, "magnetic_order": "none"}, "notes_on_the_results": {"notes": ["Part of In 5p lies far down, among the s bands, which pull its lower mark down to −14.4 eV, and can pull its centre too, which comes out at −7.42 eV, so neither is given as a value.", "Part of Sn 5p lies far down, among the s bands, which pull its lower mark down to −14.2 eV, and can pull its centre too, which comes out at −6.61 eV, so neither is given as a value.", "Within 1.5 eV of the Fermi level the density of states, per eV and atom and averaged over about 0.1 eV, is highest (0.45) at +1.30 eV. Unaveraged, it is under 0.002, as in a gap or a very light band, from about −1.53 to −1.23 eV."]}, "run_times": {"this_property": ["Our DFT code, r²SCAN single point with density of states (14 atoms, 6×6×6 k-mesh, 11×11×11 k-mesh for the density of states): 51 s on 16 vCPUs (AMD EPYC)."]}}